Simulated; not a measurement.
{"formula": "Rb2CoPdO4", "space_group": "Amm2", "property": "electric field gradients and quadrupole couplings", "method": {"name": "r²SCAN+U (U = 2.3 eV on Co)", "program": "dft", "known_error": "In our tests on 74 crystals, none a known magnet or with a U, 83 quadrupole couplings lay typically 10% from the measured ones, but small ones can be far off, and in four salts with nearly degenerate d orbitals Fe's Mössbauer splittings were mostly 1.6 to 3 times too large."}, "notes": ["The gradients are for atoms at rest. Vzz is the tensor's principal value of largest size. A coupling is the size of eQVzz/h, for the isotope's tabulated quadrupole moment Q (Stone, IAEA, INDC(NDS)-0833, 2021). A site's number counts its element's sites in the structure's order.", "The gradients are those of the magnetic state, whose order, uneven filling of the orbitals or slight distortion can give a site a gradient or an asymmetry that the structure's symmetry forbids. Where it makes a site's atoms differ, the largest is given. An NQR line leaves out the hyperfine field of that order, which would split it.", "The remaining notes are on the crystal's structure and ground state.", "In our tests on oxides, the gap in r²SCAN with a U missed measured ones by 0.5 eV on average, and was about as often too wide as too narrow.", "r²SCAN+U can choose the wrong magnetic order, or give one to a crystal that really has none."], "caution": "Some of these results are doubtful; see the notes after them.", "values": {"sites": {"Rb1": {"Vzz_1e21_V_per_m2": 4.29, "asymmetry": 0.26, "isotope": "87Rb", "quadrupole_coupling_size_MHz": 13.8, "highest_NQR_line_MHz": 7.0}, "Rb2": {"Vzz_1e21_V_per_m2": -1.96, "asymmetry": 0.45, "isotope": "87Rb", "quadrupole_coupling_size_MHz": 6.32, "highest_NQR_line_MHz": 3.27}, "Co": {"Vzz_1e21_V_per_m2": 6.9, "asymmetry": 0.78, "Vzz_axis": "along c", "isotope": "59Co", "quadrupole_coupling_size_MHz": 70.1, "highest_NQR_line_MHz": 14.0}, "Pd": {"Vzz_1e21_V_per_m2": null}, "O1": {"Vzz_1e21_V_per_m2": -4.15, "asymmetry": 0.81, "isotope": "17O", "quadrupole_coupling_size_MHz": 2.57, "highest_NQR_line_MHz": 0.7}, "O2": {"Vzz_1e21_V_per_m2": -3.84, "asymmetry": 0.75, "isotope": "17O", "quadrupole_coupling_size_MHz": 2.38, "highest_NQR_line_MHz": 0.655}}}, "structure": {"cell": {"a": 5.689, "b": 4.839, "c": 11.908}, "sites": [["Rb", "2a", 0, 0, 0], ["Rb", "2b", 0.5, 0, 0.3842], ["Co", "2a", 0, 0, 0.6931], ["Pd", "2b", 0.5, 0, 0.6878], ["O", "4c", 0.2208, 0, 0.5861], ["O", "4c", 0.229, 0, 0.7949]], "relaxed_in": "r²SCAN+U (U = 2.3 eV on Co)", "starting_structure": "a calculated one from the Open Quantum Materials Database"}, "ground_state": {"method": "r²SCAN+U", "program": "dft", "energy_above_hull_meV_per_atom": 77, "magnetic_order": "antiferromagnetic"}, "notes_on_the_results": {"notes": ["In 10²¹ V/m², Vzz comes out as +8.24 (asymmetry 0.19) at Pd. That isn't given as a value, since it's what is left of large parts that cancel, on which our codes have disagreed.", "By Löwdin's projections, Co's d orbitals hold 7.07 electrons, and dxy + dx²−y² − (dxz + dyz)/2 − dz² is +0.55, with z along the axis of Vzz. These counts move charge from anions to cations, so they compare only between sites with like neighbours, and to about 0.03 electron. A positive imbalance makes Vzz more positive, but uneven p orbitals, which aren't counted, often outweigh it.", "Where the asymmetry is near 1, Vzz's sign and axis say little.", "The remaining notes are on the crystal's structure and ground state.", "The electrons with a U may settle in several states, and this is the lowest that a search found in this cell."]}, "run_times": {"this_property": ["r²SCAN+U single point with electric field gradients (16 atoms, 120 k-points, spin-polarised): 23 s on 16 vCPUs (AMD EPYC).", "r²SCAN+U single point (16 atoms, 120 k-points, spin-polarised): 83 s on 16 vCPUs (Intel Xeon).", "Together these used 28 vCPU-minutes."]}}